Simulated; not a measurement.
{"formula": "BaMg5Ga2", "space_group": "Immm", "property": "relaxed structure and formation energy", "method": {"name": "r²SCAN", "program": "dft", "known_error": "On alloys and other crystals with few anions or none in our tests, it missed measured formation enthalpies by 0.05 eV per atom and volumes by 1.5% on average. Its competing phases and elements may have used any of our builds. Put on one zero, their energies agreed within 0.13 meV per atom in nine of ten, but about one magnetic run in fifty ended in another state."}, "notes": ["A learned potential took the relaxation's first steps, and DFT finished it. No distortion of lower symmetry was looked for, except any that an order of spins or orbitals brings, so the crystal may be unstable against one.", "The hull is built from a list of measured and predicted phases of these elements, in the same method. Most of those were relaxed by a learned potential and then loosely by DFT, which in a few left the potential's cell as it was.", "The states at the Fermi level are averaged over about 0.1 eV.", "A label such as Mg1 counts that element's sites, in the structure's order.", "The formation energy is relative to bcc Ba, hcp Mg and α-Ga.", "Our list of phases has no other structure of this formula, so none was compared."], "structure": {"cell": {"a": 4.507, "b": 8.173, "c": 10.874}, "sites": [["Ba", "2a", 0, 0, 0], ["Mg", "2d", 0.5, 0, 0.5], ["Mg", "8l", 0, 0.1827, 0.3423], ["Ga", "4j", 0.5, 0, 0.2488]], "relaxed_in": "r²SCAN", "before_relaxation": {"source": "a calculated one from the Open Quantum Materials Database", "space_group": "Immm", "cell": {"a": 4.528, "b": 8.222, "c": 10.849}, "sites": [["Ba", "2a", 0, 0, 0], ["Mg", "2d", 0.5, 0, 0.5], ["Mg", "8l", 0, 0.1826, 0.3444], ["Ga", "4j", 0.5, 0, 0.2476]]}}, "values": {"formation_energy_eV_per_atom": -0.262, "energy_above_hull_meV_per_atom": 0, "cohesive_energy_eV_per_atom": 2.3, "band_gap_eV": 0.0, "states_at_fermi_level_per_eV_per_atom": 0.4, "unenhanced_sommerfeld_coefficient_mJ_per_K2_per_mol_of_atoms": 0.95, "density_g_per_cm3": 3.3, "volume_Å3_per_atom": 25.03, "magnetic_order": "none", "dimensions_of_bonding": 3, "is_polar": false, "nearest_neighbours_Å": {"Mg–Ga": 2.73, "Ba–Ga": 3.52}, "neighbours": {"Ba": "4 Ga at 3.52 Å and 14 Mg (8 at 3.84, 4 at 4.01 and 2 at 4.09 Å)", "Mg1": "2 Ga at 2.73 Å (180° apart), 8 Mg at 3.20 Å and 2 Ba at 4.09 Å", "Mg2": "3 Ga (1 at 2.78 and 2 at 2.89 Å), 6 Mg at 2.99 to 3.43 Å and 3 Ba (2 at 3.84 and 1 at 4.01 Å)", "Ga": "7 Mg (1 at 2.73, 2 at 2.78 and 4 at 2.89 Å) and 2 Ba at 3.52 Å"}, "lowest_mixture_of_other_formulas": [{"formula": "BaMg6Ga2", "space_group": "P4/mmm", "share_of_atoms": 0.844, "formation_energy_eV_per_atom": -0.217, "structure_is_from": "Alexandria"}, {"formula": "BaMg2Ga2", "space_group": "I4/mmm", "share_of_atoms": 0.156, "formation_energy_eV_per_atom": -0.389, "structure_is_from": "OQMD"}], "energy_above_that_mixture_meV_per_atom": -18}, "notes_on_the_results": {"notes": ["The relaxed crystal is itself among the listed phases, one from OQMD.", "No moments survive from a start with parallel spins."]}, "run_times": {"relaxation_and_ground_state": ["The learned potential PET-MAD, first guess at the structure, which DFT may not use (8 atoms): 11 s on 4 vCPUs (AMD EPYC).", "r²SCAN single point, 4 runs (8 atoms): from 10 s (192 k-points, light settings) to 27 s (540 k-points) on 4 vCPUs (AMD EPYC), summing to 68 s.", "r²SCAN relaxation, 2 runs (8 atoms, 4 steps): 8 s (192 k-points) and 16 s (540 k-points) on 16 vCPUs (AMD EPYC).", "r²SCAN single point with band energies (8 atoms, 288 k-points, bands at 193 k-points): 15 s on 16 vCPUs (AMD EPYC).", "Together these used 16 vCPU-minutes."]}}